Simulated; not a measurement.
{"formula": "Yb2ScNbO6", "space_group": "Fm-3m", "property": "spin–orbit splittings at the band edges", "method": {"name": "r²SCAN with spin–orbit coupling", "program": "dft", "known_error": "In our tests on 11 semiconductors with no atom heavier than tellurium, r²SCAN's split-off energies were typically 5% under the measured ones (in Carrier and Wei, arXiv:cond-mat/0403409), while its gaps are usually too narrow, and its spin splittings have had only one test against measurement (Sakano et al., arXiv:1205.3005)."}, "notes": ["The bands, and so the gap, were made self-consistent with spin–orbit coupling, with no atom moved.", "The remaining notes are on the crystal's structure and ground state.", "r²SCAN binds trivalent Yb too weakly, by about 0.6 eV for each Yb atom beyond its usual error, and divalent YbCl₂ by 0.4, in our tests against measurement.", "r²SCAN puts ytterbium's filled 4f states too high, so the real gap may be much wider than r²SCAN's.", "With spin–orbit coupling a gap in r²SCAN is usually too narrow, so it needn't be nearer the real one than the gap without."], "values": {"r²SCAN_gap_without_the_coupling_eV": 0.17, "r²SCAN_gap_with_the_coupling_eV": 0.0}, "structure": {"cell": {"a": 8.001}, "sites": [["Yb", "8c", 0.25, 0.25, 0.25], ["Sc", "4a", 0, 0, 0], ["Nb", "4b", 0.5, 0.5, 0.5], ["O", "24e", 0.2543, 0, 0]], "relaxed_in": "r²SCAN", "starting_structure": "a calculated one from the Alexandria database"}, "ground_state": {"method": "r²SCAN", "program": "dft", "energy_above_hull_meV_per_atom": 218, "magnetic_order": "none"}, "notes_on_the_results": {"notes": ["With the coupling any gap is under 0.05 eV in this functional, so there are no band edges to tell of.", "The remaining notes are on the crystal's structure and ground state.", "Another structure of this formula, one built by analogy with a form of Ca₂ScNbO₆, in space group P2_1/c, lies 197 meV per atom below the crystal.", "Spin–orbit coupling takes the ground state's density of states at the Fermi level from 0.00 to 2.30 per eV per atom."]}, "run_times": {"this_property": ["r²SCAN+SOC single point with band energies (10 atoms, 5×5×5 k-mesh, with a search for the band edges over many further k-points): 13 s on 16 vCPUs (Intel Xeon)."]}}